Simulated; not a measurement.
{"formula": "Y2Ni17", "space_group": "R-3m", "property": "plasma frequency and Fermi velocity", "method": {"name": "r²SCAN", "program": "The DFT code and BoltzTraP2 26.3.1", "known_error": "In our tests on 28 metals, its plasma frequencies missed the measured ones by 13% in the median and were mostly too high, most of all in the magnets Fe and FeSn, at 1.7 and 2.6 times the measured."}, "notes": ["BoltzTraP2 interpolated the bands from 2128 irreducible k-points. The sums over the Fermi surface are at 300 K, without spin–orbit coupling. The plasma frequency is Drude's, unscreened. All electrons are taken to have one mean free path λ, which isn't calculated. Correlations that make electrons heavier are left out.", "These are the figures of the magnetic order that is given, and can change much with that order.", "The remaining notes are on the crystal's structure and ground state.", "r²SCAN can give a metal moments that are too large, or that the real one lacks, and can choose the wrong order."], "values": {"plasma_frequency_eV": 3.22, "rms_fermi_velocity_1e5_m_per_s": 2.17, "resistivity_times_mean_free_path_1e-16_ohm_m2": 14.4, "lowest_plasma_frequency_eV": 3.19, "highest_plasma_frequency_eV": 3.29, "resistivity_times_mean_free_path_along_best_axis_1e-16_ohm_m2": 13.3, "resistivity_times_mean_free_path_along_worst_axis_1e-16_ohm_m2": 14.9, "spin_polarisation_of_current_percent": 51}, "structure": {"cell": {"a": 8.222, "c": 11.936}, "sites": [["Y", "6c", 0, 0, 0.3404], ["Ni", "6c", 0, 0, 0.0984], ["Ni", "9d", 0.5, 0, 0.5], ["Ni", "18f", 0.2913, 0, 0], ["Ni", "18h", 0.1662, 0.8338, 0.1786]], "relaxed_in": "r²SCAN", "starting_structure": "a calculated one from the Alexandria database"}, "ground_state": {"method": "r²SCAN", "program": "dft", "energy_above_hull_meV_per_atom": 16, "magnetic_order": "ferromagnetic"}, "notes_on_the_results": {"notes": ["The plasma frequency is 3.19 eV in the ab plane and 3.29 along c, with a root mean square of 3.22.", "The resistivity times λ is 14.9 × 10⁻¹⁶ Ω m² in the ab plane and 13.3 along c, with a harmonic mean of 14.4.", "The mean plasma frequency is 2.80 eV for the majority spin and 1.60 eV for the minority spin, which add in squares. In these sums the two spins have 0.15 and 0.89 states per eV and atom, with root-mean-square velocities of 4.93 and 1.16 × 10⁵ m/s. With one relaxation time, the current's spin polarisation is 51%, in favour of the majority spin."]}, "run_times": {"this_property": ["r²SCAN single point with band energies, 24 runs (19 atoms, 500 k-points, spin-polarised): from 50 s (bands at 50 k-points) to 2.2 min (bands at 236 k-points) on 16 vCPUs, summing to 37 min.", "BoltzTraP2, band interpolation and Boltzmann transport, 5 runs (19 atoms): from 7 s (28 bands, 290 irreducible k-points) to 41 s (28 bands, 2,128 irreducible k-points) on 4 vCPUs (AMD EPYC), summing to 78 s.", "Together these used 10 vCPU-hours."]}}